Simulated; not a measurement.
{"formula": "ScRhIrSn", "space_group": "I-4m2", "property": "electric field gradients and quadrupole couplings", "method": {"name": "r²SCAN", "program": "dft", "known_error": "These runs use's own PAW data, which differ from the ground state's."}, "notes": ["The gradients are for atoms at rest. Vzz is the tensor's principal value of largest size. A coupling is the size of eQVzz/h, for the isotope's tabulated quadrupole moment Q (Stone, IAEA, INDC(NDS)-0833, 2021).", "Spin–orbit coupling is left out, which can move the gradients at and beside Ir and Sn. In our tests it moved some heavy elements' by next to nothing, and Bi's in Bi₂Se₃ by over half."], "caution": "Some of these results are doubtful; see the notes after them.", "values": {"sites": {"Sc": {"Vzz_1e21_V_per_m2": -0.87, "asymmetry": 0.0, "isotope": "45Sc", "quadrupole_coupling_size_MHz": 4.65, "highest_NQR_line_MHz": 0.996}, "Rh": {"Vzz_1e21_V_per_m2": 1.1, "asymmetry": 0.0}, "Ir": {"Vzz_1e21_V_per_m2": 7.93, "asymmetry": 0.0, "Vzz_axis": "along c", "isotope": "191Ir", "quadrupole_coupling_size_MHz": 157, "highest_NQR_line_MHz": 78.3}, "Sn": {"Vzz_1e21_V_per_m2": 0.85, "asymmetry": 0.0}}}, "structure": {"cell": {"a": 4.313, "c": 7.085}, "sites": [["Sc", "2a", 0, 0, 0], ["Rh", "2c", 0, 0.5, 0.25], ["Ir", "2d", 0, 0.5, 0.75], ["Sn", "2b", 0, 0, 0.5]], "relaxed_in": "r²SCAN", "starting_structure": "a calculated one from the Alexandria database"}, "ground_state": {"method": "r²SCAN", "program": "dft", "energy_above_hull_meV_per_atom": 0, "magnetic_order": "none"}, "notes_on_the_results": {"notes": ["By Löwdin's projections in the DFT code, Ir's d orbitals hold 8.20 electrons, and dxy + dx²−y² − (dxz + dyz)/2 − dz² is −0.06, with z along the axis of Vzz. These counts move charge from anions to cations, so they compare only between sites with like neighbours, and to about 0.03 electron. A positive imbalance makes Vzz more positive, but uneven p orbitals, which aren't counted, often outweigh it.", "The gradient at Ir is less sure than the known error says.", "At Sc, Rh and Sn, a coarser mesh of k-points may change the gradient by up to a quarter, or by 0.04 × 10²¹ V/m² where it is small.", "The remaining notes are on the crystal's structure and ground state.", "The crystal's relaxation began in space group F-43m with 4 atoms in the primitive cell, and didn't keep that symmetry."]}, "run_times": {"this_property": ["r²SCAN single point with electric field gradients (8 atoms, 3,072 k-points): 63 s on 4 vCPUs (Intel Xeon).", "r²SCAN single point with electric field gradients on a coarser k-mesh as a check (8 atoms, 1,440 k-points): 2.8 min on 4 vCPUs (Intel Xeon).", "r²SCAN single point (8 atoms, 1,728 k-points): 72 s on 4 vCPUs (AMD EPYC).", "Together these used 20 vCPU-minutes."]}}